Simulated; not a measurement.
{"formula": "NaAl11O17", "space_group": "P6_3/mmc", "property": "relaxed structure and ground state", "method": {"name": "revPBE", "program": "dft", "in_general": "The crystal is relaxed with density functional theory in a plane-wave PAW code, using revPBE, a GGA functional, with spin. DFT starts from a learned potential's guess (PET-MAD or PET-OMat) where that lies near the starting structure, and from the starting structure too where the guess goes far. A few collinear magnetic orders are tried wherever a moment survives, and the relaxation keeps the starting symmetry unless such an order lowers it. All this is at 0 K, for perfectly ordered crystals, without zero-point energy, spin–orbit coupling, a Hubbard U or long-range dispersion forces.", "caveats": ["Real β-alumina has extra Na and O, disordered in its conducting planes. This is the ideal NaAl₁₁O₁₇."]}, "values": {"volume_Å3_per_atom": 11.06, "density_g_per_cm3": 3.06, "formation_energy_eV_per_atom": -2.768, "band_gap_eV": 4.5, "least_direct_gap_eV": 4.5, "magnetic_order": "none"}, "structure": {"cell": {"a": 5.683, "c": 22.931}, "sites": [["Na", "2c", "1/3", "2/3", 0.25], ["Al", "2a", 0, 0, 0], ["Al", "4f", "1/3", "2/3", 0.5246], ["Al", "4f", "1/3", "2/3", 0.6755], ["Al", "12k", 0.1675, 0.335, 0.1069], ["O", "2d", "1/3", "2/3", 0.75], ["O", "4e", 0, 0, 0.1412], ["O", "4f", "1/3", "2/3", 0.0557], ["O", "12k", 0.1575, 0.315, 0.5497], ["O", "12k", 0.4966, 0.9932, 0.1463]], "relaxed_in": "revPBE", "starting_structure": "a calculated one from the Materials Project", "before_relaxation": {"space_group": "P6_3/mmc", "cell": {"a": 5.591, "c": 22.546}, "sites": [["Na", "2c", "1/3", "2/3", 0.25], ["Al", "2a", 0, 0, 0], ["Al", "4f", "1/3", "2/3", 0.525], ["Al", "4f", "1/3", "2/3", 0.6754], ["Al", "12k", 0.1675, 0.335, 0.1068], ["O", "2d", "1/3", "2/3", 0.75], ["O", "4e", 0, 0, 0.1415], ["O", "4f", "1/3", "2/3", 0.0554], ["O", "12k", 0.1571, 0.3142, 0.5499], ["O", "12k", 0.4968, 0.9936, 0.1459]]}}, "notes_on_the_results": {"notes": ["Relaxed NaAl₁₁O₁₇: space group P6_3/mmc, 58 atoms in the primitive cell, 11.06 Å³ per atom, 3.06 g/cm³", "Neighbours: Na has 9 O (6 at 2.87 and 3 at 3.28 Å). Al1 and Al4 have 6 O at 1.83 to 2.07 Å [AlO₆ octahedron, uneven bonds, angles 81 to 101°]. Al2 has 4 O (3 at 1.82 and 1 at 1.84 Å) [AlO₄ tetrahedron]. Al3 has 4 O (1 at 1.71 and 3 at 1.80 Å) [AlO₄ tetrahedron]. O1 has 2 Al at 1.71 Å (180° apart) and 3 Na at 3.28 Å. O2 has 3 Al at 1.83 Å. O3 and O4 have 4 Al at 1.82 to 2.07 Å. O5 has 3 Al (1 at 1.80 and 2 at 1.85 Å) and 1 Na at 2.87 Å. The shortest Al–Al distance is 2.83 Å and Na–Al 3.67 Å.", "Formation energy: −2.768 eV per atom, from bcc Na (space group Im-3m), fcc Al (space group Fm-3m) and O₂ molecules.", "Magnetism: no moments survive from a start with parallel spins.", "Band gap (revPBE): 4.50 eV, direct, at Γ."]}, "run_times": {"this_calculation": ["The learned potential PET-MAD, first guess at the structure, which DFT may not use (58 atoms): 25 s on 4 vCPUs (AMD EPYC).", "revPBE single point (58 atoms, 16 k-points, spin-polarised): 31 s on 4 vCPUs (Intel Xeon).", "revPBE relaxation, 2 runs (58 atoms): 7 s (16 k-points, 7 steps) and 16 s (98 k-points, 2 steps) on 16 vCPUs.", "revPBE single point with band energies (58 atoms, 16 k-points, bands at 24 k-points): 13 s on 16 vCPUs (AMD EPYC).", "revPBE single point with band energies (58 atoms, 16 k-points, bands at 3 k-points): 22 s on 4 vCPUs (Intel Xeon).", "Together these used 15 vCPU-minutes."]}}